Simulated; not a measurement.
{"formula": "Nb5CrRu10B4", "space_group": "P4/m", "property": "electric field gradients and quadrupole couplings", "method": {"name": "r²SCAN", "program": "dft", "known_error": "In our tests on 74 crystals, none a known magnet or with a U, 83 quadrupole couplings lay typically 10% from the measured ones, but small ones can be far off, and in four salts with nearly degenerate d orbitals Fe's Mössbauer splittings were mostly 1.6 to 3 times too large."}, "notes": ["The gradients are for atoms at rest. Vzz is the tensor's principal value of largest size. A coupling is the size of eQVzz/h, for the isotope's tabulated quadrupole moment Q (Stone, IAEA, INDC(NDS)-0833, 2021). A site's number counts its element's sites in the structure's order.", "The gradients are those of the magnetic state, whose order, uneven filling of the orbitals or slight distortion can give a site a gradient or an asymmetry that the structure's symmetry forbids. Where it makes a site's atoms differ, the largest is given. An NQR line leaves out the hyperfine field of that order, which would split it.", "The remaining notes are on the crystal's structure and ground state.", "r²SCAN can give a metal moments that are too large, or that the real one lacks, and can choose the wrong order."], "caution": "Some of these results are doubtful; see the notes after them.", "structure": {"cell": {"a": 9.34, "c": 2.982}, "sites": [["Nb", "1a", 0, 0, 0], ["Nb", "4j", 0.1795, 0.3258, 0], ["Cr", "1c", 0.5, 0.5, 0], ["Ru", "2f", 0, 0.5, 0.5], ["Ru", "4k", 0.0725, 0.7808, 0.5], ["Ru", "4k", 0.2854, 0.5691, 0.5], ["B", "4j", 0.1262, 0.6188, 0]], "relaxed_in": "r²SCAN", "starting_structure": "a calculated one from the Materials Project"}, "values": {"sites": {"Nb1": {"Vzz_1e21_V_per_m2": -2.9, "asymmetry": 0.0, "isotope": "93Nb", "quadrupole_coupling_size_MHz": 22.5, "highest_NQR_line_MHz": 3.74}, "Nb2": {"Vzz_1e21_V_per_m2": 3.83, "asymmetry": 0.96, "isotope": "93Nb", "quadrupole_coupling_size_MHz": 29.6, "highest_NQR_line_MHz": 4.55}, "Cr": {"Vzz_1e21_V_per_m2": 0.72, "asymmetry": 0.0, "isotope": "53Cr", "quadrupole_coupling_size_MHz": 2.61, "highest_NQR_line_MHz": 1.31}, "Ru1": {"Vzz_1e21_V_per_m2": 5.9, "asymmetry": 0.86, "isotope": "101Ru", "quadrupole_coupling_size_MHz": 65.6, "highest_NQR_line_MHz": 17.8}, "Ru2": {"Vzz_1e21_V_per_m2": -2.95, "asymmetry": 0.18, "isotope": "101Ru", "quadrupole_coupling_size_MHz": 32.8, "highest_NQR_line_MHz": 9.78}, "Ru3": {"Vzz_1e21_V_per_m2": -2.09, "asymmetry": 0.11, "isotope": "101Ru", "quadrupole_coupling_size_MHz": 23.2, "highest_NQR_line_MHz": 6.96}, "B": {"Vzz_1e21_V_per_m2": 0.12, "asymmetry": 0.93, "Vzz_axis": "at right angles to c", "isotope": "11B", "quadrupole_coupling_size_MHz": 0.121, "highest_NQR_line_MHz": 0.069}}}, "ground_state": {"method": "r²SCAN", "program": "dft", "energy_above_hull_meV_per_atom": 0, "magnetic_order": "antiferromagnetic", "kind_of_order_is_decided_in_this_method": false}, "notes_on_the_results": {"notes": ["By Löwdin's projections, B's p orbital along the axis of Vzz holds 0.89 electrons, and the two across it 0.87 each on average. These counts move charge from anions to cations, so they compare only between sites with like neighbours, and to about 0.03 electron. In our tests an imbalance of under 0.2 electron followed the gradient poorly.", "At Nb1, Nb2, Cr, Ru1, Ru2 and Ru3, a coarser mesh of k-points may change the gradient by up to a quarter, or by 0.04 × 10²¹ V/m² where it is small.", "Where the asymmetry is near 1, Vzz's sign and axis say little.", "The remaining notes are on the crystal's structure and ground state.", "The magnetic order is undecided, since the lowest states are too close to rank with confidence."]}, "run_times": {"this_property": ["r²SCAN single point with electric field gradients, 2 runs (40 atoms, spin-polarised): 43 s (112 k-points) and 96 s (198 k-points) on 16 vCPUs (AMD EPYC).", "r²SCAN single point (40 atoms, 176 k-points, spin-polarised): 1.7 min on 16 vCPUs (AMD EPYC).", "Together these used 65 vCPU-minutes."]}}